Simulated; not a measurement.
{"formula": "Nd2CoPtO6", "space_group": "P2_1/c", "property": "effective masses", "method": {"name": "r²SCAN+U without spin–orbit coupling or phonons, as the bare bands' conductivity masses, averaged over each edge's carriers at 300 K", "program": "Our DFT code and BoltzTraP2 26.3.1", "known_error": "We have no test on magnets, whose masses depend strongly on the functional and the U."}, "notes": ["A carrier's mass is the harmonic mean over directions.", "The distance to the next band is the least at one k-point, among the states within 0.1 eV of the edge.", "Spin–orbit coupling on its heavy atoms can change the masses markedly.", "Real 4f levels, which are left out, can lie within the gap, and then take the place of a band edge.", "The moments are held in their order, which a real crystal may have lost at 300 K. Another order, even of nearly the same energy, can halve or double a heavy mass.", "These masses can depend strongly on the U, and with the same U two codes differed by a quarter in one of our tests. Real carriers in such a crystal may hop as small polarons, which are left out.", "The remaining notes are on the crystal's structure and ground state.", "Nd is calculated as trivalent, with its 4f electrons held in the core, so their moment and levels are left out. Its PAW file is pslibrary's, regenerated with an added f projector that was set by agreement with VASP.", "VASP's runs for spin–orbit coupling didn't start from the ground state's filling of the orbitals, and with a U they may have ended in others.", "In our tests on oxides, the gap in r²SCAN with a U missed measured ones by 0.5 eV on average, and was about as often too wide as too narrow.", "The ground state's values with spin–orbit coupling are our DFT code's without it, plus the changes that VASP finds in r²SCAN+U, since our DFT code can't add it with our PAW files that hold 4f electrons in the core.", "r²SCAN+U can choose the wrong magnetic order, or give one to a crystal that really has none."], "caution": "Some of these results are doubtful; see the notes after them.", "structure": {"cell": {"a": 5.44, "b": 5.801, "c": 9.505, "beta": 124.87}, "sites": [["Nd", "4e", 0.2695, 0.067, 0.7501], ["Co", "2a", 0, 0, 0], ["Pt", "2d", 0.5, 0, 0.5], ["O", "4e", 0.151, 0.0314, 0.2511], ["O", "4e", 0.2469, 0.6953, 0.0498], ["O", "4e", 0.363, 0.2047, 0.0524]], "relaxed_in": "r²SCAN+U (U = 2.3 eV on Co)", "starting_structure": "a calculated one from the Open Quantum Materials Database"}, "values": {"electron_mass_mₑ": 2.8, "electron_masses_by_direction_mₑ": {"along b": 1.7, "at 10° from a": 3.0, "at 10° from the normal to the ab plane": 6.1}, "electron_density_of_states_mass_mₑ": 4.3, "effective_density_of_conduction_states_at_300_K_per_cm3": 2.2e+20, "distance_to_the_next_conduction_band_of_its_spin_eV": 0.0, "hole_mass_mₑ": 2.1, "hole_masses_by_direction_mₑ": {"at 18° from the normal to the ab plane": 1.4, "along b": 2.7, "at 18° from a": 3.2}, "hole_density_of_states_mass_mₑ": 2.2, "effective_density_of_valence_states_at_300_K_per_cm3": 8.1e+19, "distance_to_the_next_valence_band_of_its_spin_eV": 0.0}, "ground_state": {"method": "r²SCAN+U", "program": "our DFT code", "energy_above_hull_meV_per_atom": 0, "magnetic_order_without_4f_moments": "antiferromagnetic"}, "notes_on_the_results": {"notes": ["Two bands of one spin meet at the conduction bottom.", "The magnetic cell is twice as large as the crystal's primitive cell. That folds the bands, so the next band can be the same one, brought from another wavevector."]}, "run_times": {"this_property": ["Our DFT code, r²SCAN+U single point with band energies, 7 runs (40 atoms, 80 k-points, spin-polarised): from 80 s (bands at 39 k-points) to 3.2 min (bands at 256 k-points) on 16 vCPUs (AMD EPYC), summing to 17 min.", "BoltzTraP2, band interpolation and Boltzmann transport (40 atoms, 28 bands, 530 irreducible k-points): 10 s on 4 vCPUs (AMD EPYC).", "Together these used 4.5 vCPU-hours."]}}